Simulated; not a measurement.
{"formula": "K3SiF7", "space_group": "P4/mbm", "property": "refractive index and optical absorption", "method": {"name": "r²SCAN by independent particles, moved to HSE06's gap, without excitons, local fields, phonons or spin–orbit coupling", "program": "dft", "known_error": "In our tests on 54 crystals with direct gaps over 1.2 eV, it missed the refractive index measured below the gap by 3% on average, while Abbe numbers were about a quarter too high, and absorption near the edge was often only half the measured."}, "notes": ["The onsets rest on HSE06's gap, which is too narrow in such halides, and leave out excitons, which lower a real edge and so take back part of that error. In our tests on five, that gap lay from 1.5 eV under the measured edge of absorption to 0.3 above it.", "The remaining notes are on the crystal's structure and ground state.", "The gap of a halide in r²SCAN is typically 25 to 35% too narrow, by our tests."], "values": {"refractive_index_at_long_wavelengths": 1.39, "electronic_permittivity": 1.94, "refractive_index_at_589_nm": 1.4, "birefringence_at_long_wavelengths": 0.003, "birefringence_at_589_nm": 0.003, "abbe_number": 130, "onset_of_direct_absorption_at_1_per_μm_eV": 8.5, "onset_above_band_gap_eV": 0.07, "onset_of_direct_absorption_at_10_per_μm_eV": 10.65, "direct_absorption_at_589_nm_per_μm": 0, "efficiency_of_an_ideal_solar_cell_0.5_μm_thick_by_direct_absorption_percent": 0.0}, "structure": {"cell": {"a": 7.623, "c": 5.521}, "sites": [["K", "2a", 0, 0, 0], ["K", "4h", 0.1919, 0.6919, 0.5], ["Si", "2d", 0, 0.5, 0], ["F", "2b", 0, 0, 0.5], ["F", "4g", 0.1567, 0.6567, 0], ["F", "8k", 0.3899, 0.8899, 0.2191]], "relaxed_in": "r²SCAN", "starting_structure": "a calculated one from the Materials Project"}, "ground_state": {"method": "r²SCAN", "program": "dft", "energy_above_hull_meV_per_atom": 0, "magnetic_order": "none"}, "notes_on_the_results": {"notes": ["Every transition is moved up by 1.27 eV, which makes the least direct gap 8.43 eV, as in HSE06. That is also its band gap.", "The transition across r²SCAN's least direct gap, at Γ, is allowed: its Kane energy 2|p|²/m is 1.48 eV, as a mean over polarisations (1.4 across c and 1.6 along c). That is summed over the 4 transitions within about 0.03 eV of the lowest.", "The polarisations' onsets lie close together: their spread, from where one reaches 1 per μm to where all do, is 0.02 eV.", "Up to 15 eV, the mean ε₂, smoothed, has peaks of 0.99 at 11.8 eV and 1.5 at 13.9 eV."]}, "run_times": {"this_property": ["HSE06 single point (22 atoms, 16 k-points): 12 s on 16 vCPUs (AMD EPYC).", "r²SCAN single point with independent-particle optics, 2 runs (22 atoms, 48 k-points): 16 s (1 k-point for the optics, 51 empty bands) and 8.7 min (78 empty bands) on 4 vCPUs (AMD EPYC).", "Together these used 39 vCPU-minutes."]}}